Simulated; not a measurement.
{"formula": "Ni8Pd2Cu", "space_group": "P-1", "property": "electric field gradients and quadrupole couplings", "method": {"name": "r²SCAN", "program": "our DFT code", "known_error": "In our tests on 74 crystals, none a known magnet or with a U, 83 quadrupole couplings lay typically 10% from the measured ones, but small ones can be far off, and in four salts with nearly degenerate d orbitals Fe's Mössbauer splittings were mostly 1.6 to 3 times too large."}, "notes": ["The gradients are for atoms at rest. Vzz is the tensor's principal value of largest size. A coupling is the size of eQVzz/h, for the isotope's tabulated quadrupole moment Q (Stone, IAEA, INDC(NDS)-0833, 2021). A site's number counts its element's sites in the structure's order.", "The gradient at Pd is what is left of large parts that cancel. In our repeats of gradients over 0.3 × 10²¹ V/m² that passed our other checks, our DFT code's and VASP's sizes differed by over a quarter at 3 of 36 sites of Pd and 12 of 55 of Pt.", "The gradient at Ni1, Ni2, Ni3 and Ni4 is less sure than the known error says. In our repeats of gradients over 0.3 × 10²¹ V/m² that passed our other checks, our DFT code's and VASP's sizes differed by over a quarter at 17 of 48 sites of Ni and 12 of 44 of Ir, against 4% of all others.", "The gradients are those of the magnetic state, whose order, uneven filling of the orbitals or slight distortion can give a site a gradient or an asymmetry that the structure's symmetry forbids. Where it makes a site's atoms differ, the largest is given. An NQR line leaves out the hyperfine field of that order, which would split it.", "The remaining notes are on the crystal's structure and ground state.", "r²SCAN can give a metal moments that are too large, or that the real one lacks, and can choose the wrong order."], "caution": "Some of these results are doubtful; see the notes after them.", "structure": {"cell": {"a": 4.388, "b": 5.646, "c": 5.678, "alpha": 107.45, "beta": 97.35, "gamma": 104.9}, "sites": [["Ni", "2i", 0.0853, 0.3567, 0.8093], ["Ni", "2i", 0.1814, 0.7359, 0.6376], ["Ni", "2i", 0.2677, 0.0784, 0.4563], ["Ni", "2i", 0.4491, 0.8284, 0.0943], ["Pd", "2i", 0.363, 0.4535, 0.2638], ["Cu", "1a", 0, 0, 0]], "relaxed_in": "r²SCAN", "starting_structure": "a calculated one from the Alexandria database"}, "values": {"sites": {"Ni1": {"Vzz_1e21_V_per_m2": -1.54, "asymmetry": 0.9, "isotope": "61Ni", "quadrupole_coupling_size_MHz": 6.03, "highest_NQR_line_MHz": 3.4}, "Ni2": {"Vzz_1e21_V_per_m2": -1.49, "asymmetry": 0.71, "isotope": "61Ni", "quadrupole_coupling_size_MHz": 5.82, "highest_NQR_line_MHz": 3.15}, "Ni3": {"Vzz_1e21_V_per_m2": -0.85, "asymmetry": 0.49, "isotope": "61Ni", "quadrupole_coupling_size_MHz": 3.32, "highest_NQR_line_MHz": 1.73}, "Ni4": {"Vzz_1e21_V_per_m2": -0.45, "asymmetry": 0.87, "isotope": "61Ni", "quadrupole_coupling_size_MHz": 1.75, "highest_NQR_line_MHz": 0.981}, "Pd": {"Vzz_1e21_V_per_m2": -1.36, "asymmetry": 0.58, "isotope": "105Pd", "quadrupole_coupling_size_MHz": 21.7, "highest_NQR_line_MHz": 6.17}, "Cu": {"Vzz_1e21_V_per_m2": -1.09, "asymmetry": 0.22, "Vzz_axis": "towards a neighbouring Pd", "isotope": "63Cu", "quadrupole_coupling_size_MHz": 5.79, "highest_NQR_line_MHz": 2.92}}}, "ground_state": {"method": "r²SCAN", "program": "our DFT code", "energy_above_hull_meV_per_atom": 67, "magnetic_order": "ferromagnetic"}, "notes_on_the_results": {"notes": ["By Löwdin's projections, Cu's d orbitals hold 9.75 electrons, and dxy + dx²−y² − (dxz + dyz)/2 − dz² is 0.00, with z along the axis of Vzz. These counts move charge from anions to cations, so they compare only between sites with like neighbours, and to about 0.03 electron. A positive imbalance makes Vzz more positive, but uneven p orbitals, which aren't counted, often outweigh it.", "At Ni1, Ni2, Ni3, Ni4 and Pd, a coarser mesh of k-points may change the gradient by up to a quarter, or by 0.04 × 10²¹ V/m² where it is small.", "Where the asymmetry is near 1, Vzz's sign and axis say little."]}, "run_times": {"this_property": ["Our DFT code, r²SCAN single point with electric field gradients, 2 runs (11 atoms, spin-polarised): 2.8 min (768 k-points) and 5.0 min (1,650 k-points) on 16 vCPUs (AMD EPYC).", "Our DFT code, r²SCAN single point (11 atoms, 768 k-points, spin-polarised): 3.4 min on 16 vCPUs (AMD EPYC).", "Together these used 3.0 vCPU-hours."]}}